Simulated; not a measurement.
{"formula": "LiZnPO4·H2O", "space_group": "Pca2_1", "property": "effective masses", "method": {"name": "r²SCAN without spin–orbit coupling or phonons, as the bare bands' conductivity masses, averaged over each edge's carriers at 300 K", "program": "The DFT code and BoltzTraP2 26.3.1", "known_error": "We have no test on bands as narrow as its holes', whose masses depend strongly on the functional, and whose real carriers often hop as small polarons, while in our tests the electrons' masses of 12 semiconductors were 8% off HSE06's."}, "notes": ["A carrier's mass is the harmonic mean over directions.", "The distance to the next band is the least at one k-point, among the states within 0.1 eV of the edge.", "A density-of-states mass gives the effective density of states at 300 K, and can lie under the conductivity mass where a band isn't parabolic.", "Coordinates of k are in the reciprocal axes of the conventional cell.", "The remaining notes are on the crystal's structure and ground state.", "The gap in r²SCAN is typically 20 to 30% too narrow, by our tests."], "structure": {"cell": {"a": 16.541, "b": 5.005, "c": 9.951}, "sites": [["Li", "4a", 0.0019, 0.0249, 0], ["Li", "4a", 0.2493, 0.593, 0.2751], ["Zn", "4a", 0.0551, 0.6156, 0.7548], ["Zn", "4a", 0.1925, 0.9625, 0.5222], ["H", "4a", 0.0606, 0.8306, 0.2178], ["H", "4a", 0.1243, 0.8993, 0.1108], ["H", "4a", 0.1257, 0.4292, 0.1754], ["H", "4a", 0.1881, 0.3536, 0.0662], ["P", "4a", 0.093, 0.487, 0.4496], ["P", "4a", 0.1567, 0.0914, 0.8258], ["O", "4a", 0.0469, 0.5254, 0.3163], ["O", "4a", 0.046, 0.6388, 0.5596], ["O", "4a", 0.072, 0.9648, 0.8418], ["O", "4a", 0.0735, 0.9607, 0.1482], ["O", "4a", 0.0986, 0.1875, 0.4833], ["O", "4a", 0.1495, 0.388, 0.7874], ["O", "4a", 0.1766, 0.4856, 0.1359], ["O", "4a", 0.1778, 0.6122, 0.4345], ["O", "4a", 0.2042, 0.9348, 0.7177], ["O", "4a", 0.2024, 0.0724, 0.9602]], "relaxed_in": "r²SCAN", "starting_structure": "a measured one from the Crystallography Open Database"}, "values": {"electron_mass_mₑ": 0.53, "electron_masses_by_direction_mₑ": {"along c": 0.52, "along b": 0.53, "along a": 0.54}, "electron_density_of_states_mass_mₑ": 0.53, "effective_density_of_conduction_states_at_300_K_per_cm3": 9.6e+18, "conduction_bottom_at": "Γ", "distance_to_the_next_conduction_band_eV": 0.41, "hole_mass_mₑ": 18, "hole_masses_by_direction_mₑ": {"along b": 8.8, "along c": 30, "along a": 48}, "hole_density_of_states_mass_mₑ": 15, "effective_density_of_valence_states_at_300_K_per_cm3": 1.5e+21, "valence_top_at": "zone-boundary point k = (0, 0.5, 0)", "distance_to_the_next_valence_band_eV": 0.0}, "ground_state": {"method": "r²SCAN", "program": "dft", "energy_above_hull_meV_per_atom": 5, "magnetic_order": "none"}, "run_times": {"this_property": ["r²SCAN single point with band energies, 7 runs (80 atoms, 12 k-points): from 16 s (bands at 22 k-points) to 3.5 min (bands at 320 k-points) on 16 vCPUs, summing to 14 min.", "BoltzTraP2, band interpolation and Boltzmann transport (80 atoms, 22 bands, 286 irreducible k-points): 7 s on 4 vCPUs (AMD EPYC).", "Together these used 3.6 vCPU-hours."]}}